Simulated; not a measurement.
{"formula": "MoAs2O7", "space_group": "P2_1/c", "property": "one free layer's structure and bands, and the energy to peel it off the crystal", "method": {"name": "r²SCAN+U+rVV10 (U = 2.7 eV on Mo), with HSE06 for the gap that is marked so", "program": "dft", "known_error": "Layers with moments or a Hubbard U are all but untested against measurement, and in our tests of r²SCAN+rVV10 on others its exfoliation energies lay within the wide scatter of measurements for three crystals and 35% under the one measurement for a fourth, the gaps of 11 monolayers were on average a fifth narrower than tunnelling spectra give on a substrate (which itself narrows them), and the ionisation energies of three dichalcogenides were within 0.15 eV of the usual values on a substrate, so that with the narrow gaps their affinities came out 0.4 to 0.6 eV too large, while wide-gap BN's ionisation energy was 1.5 eV too small. Those tests were all without HSE06."}, "notes": ["The layer's gap and levels depend on the Hubbard U, and on the program: in our tests on three such layers, two programs' gaps differed by 0.03 to 0.5 eV.", "The layer's values leave out spin–orbit coupling.", "The layer was relaxed with about 14 Å of vacuum between its images, keeping its symmetry, and wasn't tested for distortions or unstable vibrations. Its cell is converged to about 0.3% by its stress, with any steps made between relaxations in fixed cells.", "The space group and the ground state are the bulk crystal's, as are the sizes of the errors in the later notes, though their warnings about the method hold for the layer too.", "The remaining notes are on the crystal's structure and ground state.", "In our tests on oxides, the gap in r²SCAN with a U missed measured ones by 0.5 eV on average, and was about as often too wide as too narrow."], "caution": "Some of these results are doubtful; see the notes after them.", "structure": {"free_layer": {"layer_group_in_its_standard_setting": "p2_1/b11", "cell": {"a": 4.56, "b": 18.947, "gamma": 90.0}, "columns": ["element", "x", "y", "height_Å"], "atoms": [["Mo", 0.002, 0.4578, -1.707], ["Mo", 0.498, 0.9578, -1.707], ["Mo", 0.502, 0.0422, 1.707], ["Mo", 0.998, 0.5422, 1.707], ["As", 0.0659, 0.2522, -1.117], ["As", 0.434, 0.7522, -1.117], ["As", 0.5418, 0.5834, -0.782], ["As", 0.9582, 0.0834, -0.782], ["As", 0.0418, 0.9166, 0.782], ["As", 0.4582, 0.4166, 0.782], ["As", 0.5659, 0.2478, 1.117], ["As", 0.9341, 0.7478, 1.117], ["O", 0.2289, 0.4737, -2.989], ["O", 0.2711, 0.9738, -2.989], ["O", 0.7141, 0.8905, -2.209], ["O", 0.7859, 0.3905, -2.209], ["O", 0.746, 0.5414, -1.94], ["O", 0.754, 0.0414, -1.94], ["O", 0.083, 0.1576, -1.542], ["O", 0.417, 0.6576, -1.542], ["O", 0.6951, 0.2557, -0.577], ["O", 0.8049, 0.7557, -0.577], ["O", 0.2475, 0.8936, -0.557], ["O", 0.2525, 0.3936, -0.557], ["O", 0.2425, 0.5356, -0.341], ["O", 0.2575, 0.0356, -0.341], ["O", 0.7425, 0.9644, 0.341], ["O", 0.7575, 0.4644, 0.341], ["O", 0.7475, 0.6064, 0.557], ["O", 0.7525, 0.1064, 0.557], ["O", 0.1951, 0.2443, 0.577], ["O", 0.3049, 0.7443, 0.577], ["O", 0.583, 0.3424, 1.542], ["O", 0.917, 0.8424, 1.542], ["O", 0.246, 0.9586, 1.94], ["O", 0.254, 0.4586, 1.94], ["O", 0.2141, 0.6095, 2.209], ["O", 0.2859, 0.1095, 2.209], ["O", 0.7289, 0.0263, 2.989], ["O", 0.7711, 0.5263, 2.989]], "relaxed_in": "r²SCAN+U+rVV10 (U = 2.7 eV on Mo)"}, "bulk_crystal": {"cell": {"a": 7.682, "b": 4.54, "c": 16.697, "beta": 107.09}, "sites": [["Mo", "4e", 0.0652, -0.0001, 0.4007], ["As", "4e", 0.2347, 0.5397, 0.5582], ["As", "4e", 0.3974, 0.5544, 0.2864], ["O", "4e", 0.016, 0.2194, 0.6835], ["O", "4e", 0.0988, 0.2414, 0.525], ["O", "4e", 0.1585, 0.7469, 0.6254], ["O", "4e", 0.2164, 0.2263, 0.3763], ["O", "4e", 0.2516, 0.745, 0.4766], ["O", "4e", 0.4423, 0.1829, 0.2666], ["O", "4e", 0.4446, 0.0915, 0.106]], "relaxed_in": "r²SCAN+U+rVV10 (U = 2.7 eV on Mo)", "starting_structure": "a measured one from the Crystallography Open Database"}}, "values": {"exfoliation_energy_meV_per_Å2": 19.9, "exfoliation_energy_meV_per_atom": 43, "layer_band_gap_eV": 3.42, "layer_gap_is_direct": false, "layer_least_direct_gap_eV": 3.69, "layer_valence_top_at": "Γ", "layer_conduction_bottom_at": "S", "layer_band_gap_hse06_eV": 4.22, "layer_ionisation_energy_eV": 8.16, "layer_electron_affinity_eV": 4.75, "layer_magnetic_order": "none", "layer_thickness_between_outermost_nuclei_Å": 5.98, "layer_strain_when_freed_percent": {"least": -0.7, "greatest": 0.4}, "layer_spacing_in_the_crystal_Å": 6.43, "shortest_contact_between_layers_Å": 2.76}, "ground_state": {"method": "r²SCAN+U+rVV10", "program": "dft", "energy_above_hull_meV_per_atom": 30, "magnetic_order": "none"}, "notes_on_the_results": {"notes": ["Where the edges lie is less sure than the gap, since other valleys may come close.", "In HSE06, by the DFT code, at the same positions and without spin–orbit coupling, the layer's gap is 4.22 eV, indirect by 0.31 eV. The crystal's gap in HSE06 is 3.77 eV.", "The shortest contact between the crystal's layers is As–O, which may be partly a chemical bond, unlike those in the van der Waals crystals of our tests.", "The remaining notes are on the crystal's structure and ground state.", "An estimate puts this formula's other structure higher. It rests on a stored DFT result in the DFT code's r²SCAN+U, shifted by a fit to the scale of the DFT code's r²SCAN+U+rVV10. Only the shift depends on a structure that a learned potential relaxed."]}, "run_times": {"this_property": ["r²SCAN+U+rVV10 single point, 12 runs (40 atoms): from 13 s (50 k-points) to 26 s (10 k-points, cell with vacuum) on 16 vCPUs (AMD EPYC), summing to 3.5 min.", "r²SCAN+U+rVV10 relaxation in a fixed cell, 4 runs (40 atoms, 10 k-points, cell with vacuum): from 40 s (6 steps) to 54 s (9 steps) on 16 vCPUs (AMD EPYC), summing to 2.9 min.", "r²SCAN+U+rVV10 single point with band energies, 2 runs (40 atoms, 10 k-points, cell with vacuum): 48 s (bands at 22 k-points) and 60 s (bands at 25 k-points) on 16 vCPUs (AMD EPYC).", "HSE06 single point with band energies (40 atoms, 4 k-points, bands at 3 k-points, cell with vacuum): 65 s on 32 vCPUs (AMD EPYC).", "HSE06 single point with band energies (40 atoms, 18 k-points, bands at 2 k-points): 49 s on 16 vCPUs (AMD EPYC).", "Together these used 3.0 vCPU-hours."]}}